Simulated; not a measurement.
{"material": "amorphous B₀.₆Hf₀.₄O₁.₇ on monolayer MoTe₂", "family": "amorphous insulators on monolayer channels", "design": {"channel": "MoTe2", "host": "B", "guest": "Hf", "share": 0.4, "nitrogen": 0}, "what": "band alignment of amorphous B₀.₆Hf₀.₄O₁.₇ and monolayer MoTe₂, as the mean of 16 stacks", "method": "A stack is periodic, with one perfect trigonal prismatic sheet of 12 formula units between the two faces of a film of the insulator. The film was melted and quenched alone by the learned potential PET-MAD, with every mass set to 25 u, and four hydrogens on each face, which extra anions balance (two H₂O in an oxide). Restraints kept it within 21 Å, the anions apart, and each hydrogen on an anion near its face. That potential, with D3's dispersion, laid the sheet on the film and set the stack's height. Then r²SCAN+rVV10 relaxed its atoms for up to about eight steps at Γ, and r²SCAN at one other k-point lined up the sheet and the film's middle by the potentials at their atoms. The insulator's edges are medians over 6 cells of the glass alone, which PET-MAD quenched and r²SCAN relaxed. They are from PBE0 with 1/ε∞ of exact exchange, in one snapshot of PET-MAD's zero-point and 300 K vibrations. The sheet is cut from the 2H crystal, as r²SCAN+rVV10 relaxes that. Its edges are the free sheet's in HSE06, each moved as spin–orbit coupling moves r²SCAN's. The code is our DFT code, but for the crystal, the spin–orbit shifts and the glass's ε∞, which are VASP's. The optical permittivity is from r²SCAN in VASP.", "check_against_measurements": {"summary": "This method failed its check, against 20 barriers for holes by photoemission on MoS₂ and WS₂ of one or more layers. A change of insulator was 1.31 eV off (root mean square), where 0.5 was allowed and predicting no change gives 1.28. The values were 1.0 eV off, and the worst, one each of TiO₂ and ZnO, 2.5 eV. Three changes of channel on silica were 0.95 eV off, against 0.57. Six conduction edges by internal photoemission were from 0.4 eV too low to 1.4 eV too high. These figures are from before hydrogen was tethered to the anions in the melt. The channel's gap, which the barrier for electrons subtracts, is unchecked, as are the density, the permittivity and the bonds.", "properties": {}}, "caveats": ["The barriers rest on the dipoles of the film's faces, which the potential and the assumed amount of hydrogen set, and the standard errors leave that out. The potential feels no long-range field, and nothing keeps a film unpolarised. So a stack's barriers are for the film's middle, between faces whose own can differ by 2 eV. An insulator that is grown on a sheet may meet it quite differently, and its screening of the sheet's gap isn't included.", "A stack has a gap if r²SCAN gives it over 0.3 eV at its one k-point. The others are averaged in, and the mean is unsound if they are the majority.", "By our own rule, a cell is partly crystallised if its cations' strongest Bragg peak is over half a perfect crystal's. Glassy ones have 0.15 to 0.4 of it, and some lie between.", "The hybrid's gaps of these glasses can miss those of real films by about 2 eV either way. Silica's is 9.9 eV against a measured 8.9 (Afanas'ev and Stesmans, 2000).", "The quick quench leaves defects in some films, such as molecules of water, or silicon with under four anions."], "percent_of_stacks_with_a_gap": 100.0, "channel_gap_ev": 1.373, "values": {"electron_barrier_ev": 2.137, "hole_barrier_ev": 4.378, "insulator_gap_ev": 7.887, "density_g_cm3": 4.866, "optical_permittivity": 2.815}, "standard_errors_of_sampling": {"electron_barrier_ev": 0.151, "hole_barrier_ev": 0.136, "insulator_gap_ev": 0.065, "density_g_cm3": 0.081, "optical_permittivity": 0.029}, "standard_deviation_between_stacks_ev": 0.5, "with_the_glass_edges_from": {"r2scan": {"electron_barrier_ev": 1.169, "hole_barrier_ev": 2.664}, "hse06": {"electron_barrier_ev": 1.534, "hole_barrier_ev": 3.446}, "dielectric_dependent_pbe0_at_rest": {"electron_barrier_ev": 2.295, "hole_barrier_ev": 4.522}}, "partly_crystallised_but_counted_with_the_rest": {"stacks": "0 of 16", "cells_of_the_glass": "0 of 6"}, "estimate_for_four_sheets": {"how": "No such stack was calculated. Four free sheets' edges are placed by the potentials at their outermost sheet's atoms, in the monolayer's line-up. They are from a 6×6 k-mesh, which can widen the gap by about 0.1 eV.", "electron_barrier_ev": 2.157, "hole_barrier_ev": 4.371, "channel_gap_ev": 1.36}, "definitions": "The barrier for holes is the channel's valence edge less the insulator's, and that for electrons is the insulator's conduction edge less the channel's. By our own rule, the glass's valence edge passes over one filled level for every 20 anions, which in oxides usually puts it 0.2 to 0.7 eV under the highest, and with nitrogen can put it further. Its conduction edge passes over up to as many empty levels that are spread over fewer than ten atoms.", "run_times": ["r²SCAN and HSE06 on the channel in our DFT code, 2 runs (3 to 12 atoms): 17 to 235 s each on 16 vCPUs (AMD EPYC, Intel Xeon).", "melt, quench and vibrations of the glass with PET-MAD, 6 runs (116 atoms): 936 to 1,379 s each on 4 vCPUs (Intel Xeon).", "r²SCAN relaxation of the glass in our DFT code, 6 runs (116 atoms): 225 to 926 s each on 16 vCPUs (AMD EPYC).", "levels of the glass in our DFT code, once with HSE06 and twice with dielectric-dependent PBE0, 6 runs (116 atoms): 407 to 708 s each on 16 vCPUs (AMD EPYC, Intel Xeon).", "melt and quench of the film with PET-MAD, 16 runs (174 atoms): 967 to 1,529 s each on 4 vCPUs (Intel Xeon).", "relaxation of the sheet on the film with PET-MAD and D3, 16 runs (210 atoms): 500 to 803 s each on 4 vCPUs (AMD EPYC).", "r²SCAN+rVV10 relaxation of the stack in our DFT code, 16 runs (210 atoms): 131 to 244 s each on 16 vCPUs (AMD EPYC)."]}